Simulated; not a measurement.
{"formula": "ScZrSi", "space_group": "P4/nmm", "property": "Bader charges", "method": {"name": "r²SCAN, with Bader's analysis of the density", "program": "our DFT code", "known_error": "In our tests on over 100 crystals, our DFT code's and VASP's mean charges of an element differed by 0.01 e in the median, and by about 0.3 e at most, in perchlorates, where our DFT code's match a calculation with all the electrons."}, "notes": ["A Bader charge is not an oxidation state: in a salt it's usually smaller, and in an alloy it also counts how the atoms share the space.", "Our own script averages the atoms' charges, and gives any maximum of the density on a bond between two like atoms of a non-metal or metalloid to those atoms.", "Electrons between the atoms, as in an electride, count as an atom's unless the density has a maximum there."], "structure": {"origin_choice": 2, "cell": {"a": 4.06, "c": 7.462}, "sites": [["Sc", "2c", 0.25, 0.25, 0.3502], ["Zr", "2a", 0.75, 0.25, 0], ["Si", "2c", 0.25, 0.25, 0.7269]], "relaxed_in": "r²SCAN", "starting_structure": "a calculated one from the Alexandria database"}, "values": {"mean_charges_e": {"Sc": 1.53, "Zr": 0.6, "Si": -2.13}, "mean_basin_volumes_Å3": {"Sc": 12.6, "Zr": 18.1, "Si": 30.8}}, "ground_state": {"method": "r²SCAN", "program": "our DFT code", "energy_above_hull_meV_per_atom": 109, "magnetic_order": "none"}, "run_times": {"this_property": ["Our DFT code, r²SCAN single point with Bader charges (6 atoms, 720 k-points): 33 s on 4 vCPUs (Intel Xeon)."]}}